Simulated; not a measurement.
{"formula": "Bi3Se4", "space_group": "R-3m", "property": "vacancy", "of": {"defect": "Se vacancy", "site": ["Se", "6c", 0, 0, 0.2905], "ends_as": "Bi on Se's site beside a vacancy of Bi", "charge": 0}, "method": {"name": "r²SCAN+rVV10 supercell, relaxed in a fixed cell", "program": "dft", "known_error": "In 25 pure metals the vacancy's energy was 0.3 eV from the measured one on average and up to 1.1 eV off; no alloy or metallic compound was checked, and of magnetic compounds only two oxides, whose O vacancies were 0.3 and 0.9 eV too high."}, "notes": ["It is in a supercell of 49 atoms that repeats every 11.4 Å.", "Its cell was run without spin, so no moment was looked for.", "An element's sites are numbered in the order in which the structure lists them.", "The values leave out spin–orbit coupling."], "values": {"formation_energy_with_its_atom_put_in_its_element_eV": -0.25, "the_same_with_no_atom_moved_eV": 2.42, "element_as": "trigonal Se (space group P3_121)", "change_of_net_moment_muB": null}, "structure": {"cell": {"a": 4.325, "c": 37.706}, "sites": [["Bi", "3a", 0, 0, 0], ["Bi", "6c", 0, 0, 0.4281], ["Se", "6c", 0, 0, 0.1313], ["Se", "6c", 0, 0, 0.2905]], "relaxed_in": "r²SCAN+rVV10", "starting_structure": "a calculated one from the Materials Project"}, "ground_state": {"method": "r²SCAN+rVV10", "program": "dft", "energy_above_hull_meV_per_atom": 76, "magnetic_order": "none"}, "notes_on_the_results": {"notes": ["Of the sites that DFT relaxed, the cheapest is Se2. Since its energy is below zero, the perfect crystal would give up some Se to the element.", "Relaxing moves the nearest atoms: 6 Bi by between 2.51 Å inwards and 0.14 Å outwards. One Bi atom moves into the empty site and leaves its own, so the defect is an antisite beside a vacancy of Bi. The distances that shorten by 0.4 Å or more, to under 3.6 Å, are 2 Bi–Bi from 4.32 to 3.06 Å, 1 Bi–Bi from 6.14 to 3.19 Å and 2 Bi–Bi from 4.36 to 3.27 Å.", "A learned potential (PET-OMat) gave DFT its first guess. It also pushed the atoms around this vacancy to look for other minima, and the lowest that it reached in that way led DFT to the same energy as another starting structure. Also relaxed: Se2 from the undistorted crystal, 0.39 eV higher (its largest move is Bi's 1.60 Å and its shortest new contact is Bi–Bi at 3.03 Å). That comparison is only on the relaxation's coarser k-points. A further site was relaxed only with that potential, which puts Se1 higher, though it can misrank them."]}, "run_times": {"this_property": ["The learned potential PET-OMat, relaxations of a supercell with a vacancy (48 atoms, 2 defect positions): 45 s on 16 vCPUs (AMD EPYC).", "r²SCAN+rVV10 relaxation in a fixed cell, 4 runs (18 k-points): from 1.9 min (49 atoms, 5 steps) to 4.4 min (48 atoms, 14 steps) on 16 vCPUs (AMD EPYC), summing to 11 min.", "r²SCAN+rVV10 single point, 3 runs: from 48 s (7 atoms, 840 k-points) to 4.8 min (48 atoms, 120 k-points) on 16 vCPUs (AMD EPYC), summing to 6.4 min.", "r²SCAN+rVV10 single point (7 atoms, 126 k-points): 24 s on 4 vCPUs (AMD EPYC).", "Together these used 4.8 vCPU-hours.", "Its runs, timed or not, include those on the perfect crystal, but not any shared ones behind its element's energy."]}}